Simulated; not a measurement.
{"formula": "Ho2SbO2", "space_group": "I4/mmm", "property": "electric field gradients and quadrupole couplings", "method": {"name": "r²SCAN", "program": "our DFT code", "known_error": "In our tests on 74 crystals, 83 quadrupole couplings of various elements lay typically 10% from the measured ones, and within 25% four times in five, though small ones can be far off."}, "notes": ["The gradients are for atoms at rest. Vzz is the tensor's principal value of largest size. A coupling is the size of eQVzz/h, for the isotope's tabulated quadrupole moment Q (Stone, IAEA, INDC(NDS)-0833, 2021).", "Spin–orbit coupling is left out, which can move the gradients at and beside Sb. In our tests it moved some heavy elements' by next to nothing, and Bi's in Bi₂Se₃ by over half.", "In our tests on five metals of lanthanides with 4f in the core, each relaxed in both codes, our DFT code's and VASP's gradients at atoms other than the lanthanide and Pt differed by up to a quarter, and small ones and their asymmetries by more.", "Any hyperfine field from the 4f moments of Ho is left out.", "The remaining notes are on the crystal's structure and ground state.", "Ho is calculated as trivalent, with its 4f electrons held in the core, so their moment and levels are left out. Its PAW file is pslibrary's, regenerated with an added f projector that was set by agreement with VASP.", "The ground state's values with spin–orbit coupling are our DFT code's without it, plus the changes that VASP finds in r²SCAN, since our DFT code can't add it with our PAW files that hold 4f electrons in the core."], "caution": "Some of these results are doubtful; see the notes after them.", "values": {"sites": {"Ho": {"Vzz_1e21_V_per_m2": null}, "Sb": {"Vzz_1e21_V_per_m2": -37.4, "asymmetry": 0.0, "Vzz_axis": "along c", "isotope": "121Sb", "quadrupole_coupling_size_MHz": 492, "highest_NQR_line_MHz": 147}, "O": {"Vzz_1e21_V_per_m2": 1.22, "asymmetry": 0.0, "isotope": "17O", "quadrupole_coupling_size_MHz": 0.754, "highest_NQR_line_MHz": 0.226}}}, "structure": {"cell": {"a": 3.81, "c": 13.201}, "sites": [["Ho", "4e", 0, 0, 0.3337], ["Sb", "2a", 0, 0, 0], ["O", "4d", 0, 0.5, 0.25]], "relaxed_in": "r²SCAN", "starting_structure": "a calculated one from the Materials Project"}, "ground_state": {"method": "r²SCAN", "program": "our DFT code", "energy_above_hull_meV_per_atom": 0, "magnetic_order_without_4f_moments": "none"}, "notes_on_the_results": {"notes": ["In 10²¹ V/m², Vzz comes out as +11.7 (asymmetry 0.00) at Ho. That isn't given as a value, since the 4f electrons are frozen as a round shell, which leaves out their own gradient.", "By Löwdin's projections, Sb's p orbital along the axis of Vzz holds 1.49 electrons, and the two across it 1.17 each on average. These counts move charge from anions to cations, so they compare only between sites with like neighbours, and to about 0.03 electron. In our tests such counts followed large changes of a gradient, but not always those of about 10%.", "At O, a coarser mesh of k-points may change the gradient by up to a quarter, or by 0.04 × 10²¹ V/m² where it is small."]}, "run_times": {"this_property": ["Our DFT code, r²SCAN single point with electric field gradients, 2 runs (5 atoms): 13 s (1,944 k-points) and 23 s (3,969 k-points) on 4 vCPUs (AMD EPYC).", "Our DFT code, r²SCAN single point (5 atoms, 972 k-points): 10 s on 4 vCPUs (AMD EPYC).", "Together these used 3.1 vCPU-minutes."]}}